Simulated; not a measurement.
{"formula": "CaSb2", "space_group": "P2_1/m", "property": "optical response and colour of a metal", "method": {"name": "r²SCAN+rVV10", "program": "dft", "known_error": "In our tests on 21 metals, its reflectance near 633 nm missed the measured one by 4 percentage points in the median, but by 19 to 28 in copper, TiN and AuAl₂, and in an earlier test by 38 in VN."}, "notes": ["The spectrum is that of independent particles, without local fields or spin–orbit coupling. The free electrons' damping isn't calculated, but taken as 0.1 eV. The transitions between bands are smeared by 0.1 eV, and their lifetimes, which would smooth peaks and dips, are left out.", "A reflectance is a flat surface's at normal incidence, and the colour is that of its mirror reflection in daylight. They and ε are means over polarisations. The film is free-standing and has that mean ε, and the sunlight is AM1.5G. The sphere is far smaller than the wavelength, and a value for a range is a mean over photon energy.", "The lowest plasmon is taken as the first energy at which ε₁ rises through zero with an ε₂ under 2, or under 5 if that zero is sharp. The strongest peak of energy loss can lie far higher. Over 8 eV ε₁ often grazes zero, so the plasmon can be many eV wide, and another zero could have counted. Its energy hasn't been tested against measurement."], "values": {"unscreened_plasma_energy_of_free_electrons_eV": 2.4, "least_unscreened_plasma_energy_over_polarisations_eV": 1.36, "polarisation_of_plasmon_and_onset": "in the direction in which the crystal conducts best", "lowest_plasmon_eV": 14.44, "interband_onset_eV": null, "reflectance_percent": {"450 nm": 54, "550 nm": 56, "633 nm": 57, "650 nm": 57}, "permittivity_at_633_nm": {"ε1": 3.2, "ε2": 28}, "interband_ε2": {"0.5 eV": 12, "0.75 eV": 18, "1 eV": 25, "1.25 eV": 28, "1.5 eV": 28, "2 eV": 27, "3 eV": 14, "5 eV": 7.4}, "colour_CIELAB": {"L*": 79, "a*": 1, "b*": 2, "C*": 2}, "sunlight_absorbed_by_an_opaque_piece_percent": 46, "daylight_through_a_10_nm_film_percent": 20, "width_of_hyperbolic_range_eV": 0.02, "absorption_of_a_small_sphere_in_water_um2_per_um3": {"400 to 700 nm": 14, "700 to 1350 nm": 3.4}, "mean_interband_ε2_from_800_to_2500_nm": 23}, "structure": {"cell": {"a": 4.724, "b": 4.187, "c": 9.069, "beta": 106.37}, "sites": [["Ca", "2e", 0.0635, 0.25, 0.2148], ["Sb", "2e", 0.4825, 0.25, 0.8843], ["Sb", "2e", 0.7038, 0.25, 0.4824]], "relaxed_in": "r²SCAN+rVV10", "starting_structure": "a calculated one from the Materials Project"}, "ground_state": {"method": "r²SCAN+rVV10", "program": "dft", "energy_above_hull_meV_per_atom": 0, "magnetic_order": "none"}, "notes_on_the_results": {"notes": ["The free electrons' plasma energy is 2.40 eV (2.8 at 4° from a, 2.8 along b and 1.4 nearly perpendicular to the ab plane). The plasmon is given for light polarised in the direction in which the crystal conducts best. That polarisation's ε₁ first rises through zero at 0.49 eV, but with an ε₂ of 17 that is too damped to count as a plasmon. The lowest zero that is sharp, or has little loss, is the plasmon at 14.44 eV.", "Up to 8 eV, the mean ε₂ of the transitions between bands has a local peak of 30 at 1.4 eV. For light polarised in the direction in which the crystal conducts best, the ε₂ of the transitions between bands is already over 1 at 0.3 eV, the lowest energy that is looked at, so no onset is given. A clear window, in which it stays under 1 just above the plasmon, is looked for only where the plasmon lies under 5 eV.", "At 633 nm, by axis, ε is −2.9 + 33i along b, 3.1 + 26i at 4° from a and 9.5 + 25i nearly perpendicular to the ab plane. Depending on the polarisation, the reflectance runs from 53 to 63%, a contrast of 10 points.", "The absorption of a small sphere of it in water has no strong, clear peak between 0.5 and 5 eV, but rises to 70 μm² per μm³ by 5 eV. The sphere's plasmon needs ε₁ near −3.5 and a small ε₂.", "From 1.89 eV to 4.23 eV, ε₁ is negative for one polarisation and positive for another, and that is the widest of several such stretches. But to count as hyperbolic it has to be larger in size than ε₂ in both, and no such range is 0.05 eV wide. Within that stretch it comes nearest at 3.88 eV, where ε is −6.1 + 11i along b and 3.2 + 9.8i perpendicular to the bc plane."]}, "run_times": {"this_property": ["r²SCAN+rVV10 single point with independent-particle optics (6 atoms, 378 k-points, 58 empty bands): 43 min on 4 vCPUs (AMD EPYC)."]}}